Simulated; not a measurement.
{"formula": "MnCrWO6", "space_group": "P-1", "property": "orbital make-up of the electronic states", "method": {"name": "r²SCAN+U (U = 1.7 eV on Mn, 1 eV on Cr and 3 eV on W), with Löwdin's projections of the states", "program": "our DFT code", "known_error": "In our tests on eleven compounds of Cr to Ni, VASP's U, which acts on other orbitals than our DFT code's, gave the d states 1 to 9 points more of the valence edge, in one made the lowest empty state another band's, and moved the d states' centre up by up to 0.4 eV and the anion's p down by up to 0.6 in the five where those were compared, while another choice of orbitals often changes a share by 10 to 60% of itself."}, "notes": ["Our DFT code projects the states on free atoms' orbitals, made orthogonal by Löwdin's method, and our own script averages over energy, so counts and shares are approximate.", "A shell's centre is the mean energy of the middle 80% of its filled states, over all its element's atoms, and its marks are the means around their 10% and 90% points. Its count includes its share of the bonds, so a formally empty shell has one too.", "What a shell has below the lowest energy that is counted, as in the 2s bands of N, O and F, is left out, so its count can be short.", "Energies are from the valence-band top, and states are counted down to −12 eV. A shell may have gaps between its marks, so its centre is a mean and needn't be a level. Weight in a distant band can pull a mark far out, and the centre too.", "The U lowers the filled states of the shell that it acts on and raises the empty ones, so these figures depend on its size.", "The shares of the highest filled and the lowest empty state are means over any states that are degenerate with them. Those within 0.3 eV can differ, since a flatter band nearby can outweigh that state.", "The rest of the states lies in shells that aren't named, such as most elements' outer s, or in no orbital, as between the atoms. Most metals' empty p shells aren't projected on, so their neighbours' counts and shares take in part of that weight.", "These states are calculated without spin–orbit coupling, which would split W 5d.", "The remaining notes are on the crystal's structure and ground state.", "In our tests on oxides, the gap in r²SCAN with a U missed measured ones by 0.5 eV on average, and was about as often too wide as too narrow.", "r²SCAN+U can choose the wrong magnetic order, or give one to a crystal that really has none.", "With a U, an order of the d orbitals can distort a crystal far more than it really does."], "caution": "The crystal's structure or ground state is in some doubt; see the notes after the results.", "structure": {"cell": {"a": 4.931, "b": 4.933, "c": 8.873, "alpha": 92.01, "beta": 92.41, "gamma": 118.11}, "sites": [["Mn", "1a", 0, 0, 0], ["Mn", "1b", 0, 0, 0.5], ["Cr", "2i", 0.3328, 0.666, 0.2502], ["W", "2i", 0.3358, 0.6631, 0.7497], ["O", "2i", 0.0028, 0.6643, 0.3712], ["O", "2i", 0.015, 0.6781, 0.868], ["O", "2i", 0.321, 0.9863, 0.6311], ["O", "2i", 0.3352, 0.9969, 0.1293], ["O", "2i", 0.3572, 0.3689, 0.8677], ["O", "2i", 0.3689, 0.3552, 0.368]], "relaxed_in": "r²SCAN+U (U = 1.7 eV on Mn, 1 eV on Cr and 3 eV on W)", "starting_structure": "a calculated one from the Alexandria database"}, "values": {"filled_shells": {"Mn 3d": {"electrons_per_atom": 4.9, "centre_eV": -3.78, "lower_mark_eV": -6.0, "upper_mark_eV": -1.2}, "Cr 3d": {"electrons_per_atom": 4.1, "centre_eV": -2.35, "lower_mark_eV": -5.6, "upper_mark_eV": -0.2}, "W 5d": {"electrons_per_atom": 3.0, "centre_eV": -5.26, "lower_mark_eV": -6.5, "upper_mark_eV": -2.4}, "O 2p": {"electrons_per_atom": 4.9, "centre_eV": -3.58, "lower_mark_eV": -6.1, "upper_mark_eV": -1.2}}, "shares_within_0.3_eV_of_the_valence_band_top_percent": {"Cr 3d": 46, "O 2p": 45, "Mn 3d": 5, "W 5d": 2, "the rest": 3}, "shares_within_0.3_eV_of_the_conduction_band_bottom_percent": {"Mn 3d": 45, "O 2p": 32, "Cr 3d": 9, "W 5d": 7, "the rest": 7}, "shares_of_the_highest_filled_state_percent": {"O 2p": 51, "Cr 3d": 42, "Mn 3d": 3, "W 5d": 1, "the rest": 2}, "shares_of_the_lowest_empty_state_percent": {"Mn 3d": 47, "O 2p": 28, "Cr 3d": 10, "W 5d": 6, "the rest": 8}}, "ground_state": {"method": "r²SCAN+U", "program": "our DFT code", "energy_above_hull_meV_per_atom": 76, "magnetic_order": "antiferromagnetic"}, "notes_on_the_results": {"notes": ["The remaining notes are on the crystal's structure and ground state.", "The crystal's structure is within 0.1 Å of space group C2/c.", "The crystal's relaxation began in space group P-31c with 18 atoms in the primitive cell, and didn't keep that symmetry.", "Against the structure on which the magnetic orders were first compared, the lowest one's relaxation strains the crystal by up to 4.4% and shifts atoms by up to 0.11 Å.", "The electrons with a U may settle in several states, and this is the lowest that a search found in this cell."]}, "run_times": {"this_property": ["Our DFT code, r²SCAN+U single point with density of states (36 atoms, 45 k-points, 539-point k-mesh for the density of states, spin-polarised): 3.1 min on 16 vCPUs (AMD EPYC)."]}}